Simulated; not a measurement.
{"formula": "Y2RuCu3Ga4", "space_group": "P-4m2", "property": "relaxed structure and formation energy", "method": {"name": "r²SCAN", "program": "dft", "known_error": "On alloys and other crystals with few anions or none in our tests, it missed measured formation enthalpies by 0.05 eV per atom and volumes by 1.5% on average. Its competing phases and elements may have used any of our builds. Put on one zero, their energies agreed within 0.13 meV per atom in nine of ten, but about one magnetic run in fifty ended in another state."}, "notes": ["A learned potential took the relaxation's first steps, and DFT finished it. No distortion of lower symmetry was looked for, except any that an order of spins or orbitals brings, so the crystal may be unstable against one.", "The hull is built from a list of measured and predicted phases of these elements, in the same method. Most of those were relaxed by a learned potential and then loosely by DFT, which in a few left the potential's cell as it was.", "In our tests the cohesive energies of 22 transition metals missed by 0.4 eV per atom on average, and a compound carries its elements' errors in proportion.", "The states at the Fermi level are averaged over about 0.1 eV.", "A label such as Cu1 counts that element's sites, in the structure's order.", "The formation energy is relative to hcp Y (ferromagnetic in r²SCAN, unlike the real metal; the moments lower that metal by about 40 meV per Y atom), hcp Ru, fcc Cu and α-Ga.", "Our list of phases has no other structure of this formula, so none was compared."], "structure": {"cell": {"a": 4.045, "c": 10.33}, "sites": [["Y", "2g", 0, 0.5, 0.2536], ["Ru", "1a", 0, 0, 0], ["Cu", "1b", 0.5, 0.5, 0], ["Cu", "2g", 0, 0.5, 0.6342], ["Ga", "1c", 0.5, 0.5, 0.5], ["Ga", "1d", 0, 0, 0.5], ["Ga", "2g", 0, 0.5, 0.8654]], "relaxed_in": "r²SCAN", "before_relaxation": {"source": "a calculated one from the Alexandria database", "space_group": "P-4m2", "cell": {"a": 4.047, "c": 10.607}, "sites": [["Y", "2g", 0, 0.5, 0.2524], ["Ru", "1a", 0, 0, 0], ["Cu", "1b", 0.5, 0.5, 0], ["Cu", "2g", 0, 0.5, 0.6367], ["Ga", "1c", 0.5, 0.5, 0.5], ["Ga", "1d", 0, 0, 0.5], ["Ga", "2g", 0, 0.5, 0.864]]}}, "values": {"formation_energy_eV_per_atom": -0.494, "energy_above_hull_meV_per_atom": 15, "cohesive_energy_eV_per_atom": 4.25, "band_gap_eV": 0.0, "states_at_fermi_level_per_eV_per_atom": 0.38, "unenhanced_sommerfeld_coefficient_mJ_per_K2_per_mol_of_atoms": 0.89, "density_g_per_cm3": 7.35, "volume_Å3_per_atom": 16.91, "magnetic_order": "none", "dimensions_of_bonding": 3, "is_polar": false, "nearest_neighbours_Å": {"Cu–Ga": 2.39, "Ru–Ga": 2.45, "Y–Cu": 3.09}, "neighbours": {"Y": "6 Cu (4 at 3.09 and 2 at 3.31 Å), 8 Ga (4 at 3.11 and 4 at 3.25 Å) and 2 Ru at 3.31 Å", "Ru": "4 Ga at 2.45 Å, 4 Cu at 2.86 Å and 4 Y at 3.31 Å [distorted cuboctahedron]", "Cu1": "4 Ga at 2.45 Å, 4 Ru at 2.86 Å and 4 Y at 3.31 Å [distorted cuboctahedron]", "Cu2": "5 Ga (1 at 2.39 and 4 at 2.45 Å) and 4 Y at 3.09 Å", "Ga1 and Ga2": "4 Cu at 2.45 Å, 4 Ga at 2.86 Å and 4 Y at 3.25 Å [distorted cuboctahedron]", "Ga3": "3 Cu (1 at 2.39 and 2 at 2.45 Å), 2 Ru at 2.45 Å and 4 Y at 3.11 Å"}, "shortest_distances_of_other_pairs_Å": {"Cu–Cu": 3.98}, "lowest_mixture_of_other_formulas": [{"formula": "Y2Cu7Ga3", "space_group": "P2/m", "share_of_atoms": 0.455, "formation_energy_eV_per_atom": -0.37, "structure_is_by_analogy": true}, {"formula": "Y2Ru5Ga9", "space_group": "I4/mmm", "share_of_atoms": 0.221, "formation_energy_eV_per_atom": -0.569, "structure_is_by_analogy": true}, {"formula": "Y2RuGa3", "space_group": "P6_3/mmc", "share_of_atoms": 0.186, "formation_energy_eV_per_atom": -0.711, "structure_is_from": "Alexandria"}, {"formula": "YCuGa2", "space_group": "Cmcm", "share_of_atoms": 0.138, "formation_energy_eV_per_atom": -0.596, "structure_is_by_analogy": true}], "energy_above_that_mixture_meV_per_atom": 15}, "notes_on_the_results": {"notes": ["No lower state came from starting with parallel or opposed spins."]}, "run_times": {"relaxation_and_ground_state": ["The learned potential PET-MAD, first guess at the structure, which DFT may not use (10 atoms): 13 s on 4 vCPUs (AMD EPYC).", "r²SCAN single point, 10 runs: from 11 s (10 atoms, 196 k-points, light settings) to 50 s (20 atoms, 98 k-points, spin-polarised, light settings) on 4 vCPUs (AMD EPYC), summing to 3.8 min.", "r²SCAN single point (20 atoms, 128 k-points, spin-polarised, light settings): 25 s on 16 vCPUs (AMD EPYC).", "r²SCAN relaxation (10 atoms, 256 k-points, 6 steps): 13 s on 16 vCPUs (AMD EPYC).", "r²SCAN single point with band energies (10 atoms, 256 k-points, bands at 148 k-points): 14 s on 16 vCPUs (AMD EPYC).", "Together these used 30 vCPU-minutes."]}}